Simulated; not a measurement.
{"series": "dissociative adsorption, as the reaction changes (crystal: Si; face: (001)-2×1; cover of the other sites: H; at neighbouring atoms of two dimers in one row (bare Si and bare Si))", "what_changes": "the reaction", "about": "These values are gathered from the members' own records, and the series may have further members that aren't given here. A pair of members is compared in the methods that have both. The methods disagree on it if two put it in opposite orders, each by more than any stated margin, and it's otherwise too close to tell if one is within that margin. Signs are counted likewise. A percentage is null where the mean size is within the margin. Agreement between methods doesn't show that they're right.", "quantities": [{"quantity": "the barrier from the lowest earlier minimum on the surface to the saddle, in eV", "methods_and_checks": ["Plane-wave PAW DFT on slabs in the DFT code, with no zero-point terms. A learned potential proposed the structures, r²SCAN+rVV10 converged them, and any other method is a single point on those. This sort of step missed our check against measurements. Against 3 measured activation energies of hydrides' and HCl's sticking on Si(001) and Ge(001), with zero-point terms added and the lowest of our mechanisms for each, r²SCAN+rVV10 was off by 0.33 eV on average (98% of their mean size), and too low in each. On the same structures the error was 0.26 eV (77%) in HSE06-D3(BJ), 0.21 eV (62%) in rev-vdW-DF2, 0.19 eV (57%) in RPBE. An apparent activation energy of sticking is only a rough measure of the saddle's energy from the gas. RPBE has no dispersion term, so can put a state that dispersion binds, as it does a large adsorbed molecule, far too high. The methods' agreement is therefore also counted without it."], "members": [{"member": "Al(CH₃)₃(g) → Al(CH₃)₂* + CH₃*", "note": "A path with no barrier was found."}, {"member": "AlCl₃(g) → AlCl₂* + Cl*", "note": "No saddle was found, and the barrier is unknown."}, {"member": "AsCl₃(g) → AsCl₂* + Cl*", "note": "A path with no barrier was found."}, {"member": "AsH₂C(CH₃)₃(g) → AsHC(CH₃)₃* + H*", "note": "A path with no barrier was found."}, {"member": "AsH₃(g) → AsH₂* + H*", "note": "A path with no barrier was found."}, {"member": "B(CH₃)₃(g) → B(CH₃)₂* + CH₃*", "r²SCAN+rVV10": 0.18, "HSE06-D3(BJ)": 0.16, "rev-vdW-DF2": 0.26, "RPBE": 0.22}, {"member": "BCl₃(g) → BCl₂* + Cl*", "note": "A path with no barrier was found."}, {"member": "BH₃(g) → BH₂* + H*", "note": "A path with no barrier was found."}, {"member": "Ga(CH₃)₃(g) → Ga(CH₃)₂* + CH₃*", "note": "A path with no barrier was found."}, {"member": "Ga(C₂H₅)₃(g) → Ga(C₂H₅)₂* + C₂H₅*", "note": "A path with no barrier was found."}, {"member": "GaCl₃(g) → GaCl₂* + Cl*", "note": "A path with no barrier was found."}, {"member": "GeCl₄(g) → GeCl₃* + Cl*", "note": "Its own record lists a doubt.", "r²SCAN+rVV10": 0.17, "HSE06-D3(BJ)": 0.2, "rev-vdW-DF2": 0.06, "RPBE": 0.43}, {"member": "GeH₃CH₃(g) → GeH₂CH₃* + H*", "r²SCAN+rVV10": 0.07, "HSE06-D3(BJ)": 0.11, "rev-vdW-DF2": 0.07, "RPBE": 0.03}, {"member": "GeH₃Cl(g) → GeH₃* + Cl*", "r²SCAN+rVV10": 0.15, "HSE06-D3(BJ)": 0.13, "rev-vdW-DF2": 0.14, "RPBE": 0.16, "ωB97M-V": 0.22}, {"member": "GeH₃C₄H₉(g) → GeH₂C₄H₉* + H*", "note": "Its own record lists a doubt. Its saddle is very loose, or another motion's.", "r²SCAN+rVV10": 0.11, "HSE06-D3(BJ)": 0.16, "rev-vdW-DF2": 0.07, "RPBE": 0.0}, {"member": "GeH₃SiH₃(g) → GeH₂SiH₃* + H*", "r²SCAN+rVV10": 0.05, "HSE06-D3(BJ)": 0.1, "rev-vdW-DF2": 0.05, "RPBE": -0.09}, {"member": "GeH₃SiH₃(g) → GeH₃* + SiH₃*", "note": "Its own record lists a doubt.", "r²SCAN+rVV10": 0.24, "HSE06-D3(BJ)": 0.23, "rev-vdW-DF2": 0.27, "RPBE": 0.35}, {"member": "GeH₄(g) → GeH₃* + H*", "note": "Its own record lists a doubt. Its saddle is very loose, or another motion's.", "r²SCAN+rVV10": 0.11, "HSE06-D3(BJ)": 0.16, "rev-vdW-DF2": 0.03, "RPBE": 0.04}, {"member": "Ge₂H₆(g) → GeH₃* + GeH₃*", "note": "Its own record lists a doubt.", "r²SCAN+rVV10": 0.5, "HSE06-D3(BJ)": 0.55, "rev-vdW-DF2": 0.31, "RPBE": 0.4}, {"member": "Ge₂H₆(g) → Ge₂H₅* + H*", "note": "Its own record lists a doubt. Its saddle is very loose, or another motion's.", "r²SCAN+rVV10": 0.07, "HSE06-D3(BJ)": 0.15, "rev-vdW-DF2": 0.02, "RPBE": 0.0}, {"member": "H₂O(g) → OH* + H*", "r²SCAN+rVV10": 0.04, "HSE06-D3(BJ)": 0.1, "rev-vdW-DF2": 0.05, "RPBE": 0.07, "ωB97M-V": 0.16}, {"member": "H₂S(g) → SH* + H*", "note": "A path with no barrier was found."}, {"member": "H₂Se(g) → SeH* + H*", "note": "A path with no barrier was found."}, {"member": "In(CH₃)₃(g) → In(CH₃)₂* + CH₃*", "note": "A path with no barrier was found."}, {"member": "InCl₃(g) → InCl₂* + Cl*", "note": "No saddle was found, and the barrier is unknown."}, {"member": "NH₃(g) → NH₂* + H*", "r²SCAN+rVV10": 0.39, "HSE06-D3(BJ)": 0.5, "rev-vdW-DF2": 0.39, "RPBE": 0.42, "ωB97M-V": 0.62}, {"member": "P(SiH₃)₃(g) → P(SiH₃)₂* + SiH₃*", "note": "Its own record lists a doubt.", "r²SCAN+rVV10": 0.09, "HSE06-D3(BJ)": 0.12, "rev-vdW-DF2": 0.13, "RPBE": 0.16, "ωB97M-V": 0.22}, {"member": "PCl₃(g) → PCl₂* + Cl*", "r²SCAN+rVV10": 0.11, "HSE06-D3(BJ)": 0.11, "rev-vdW-DF2": 0.09, "RPBE": 0.08, "ωB97M-V": 0.09}, {"member": "PH₂C(CH₃)₃(g) → PHC(CH₃)₃* + H*", "r²SCAN+rVV10": 0.18, "HSE06-D3(BJ)": 0.22, "rev-vdW-DF2": 0.17, "RPBE": 0.07, "ωB97M-V": 0.46}, {"member": "PH₂C(CH₃)₃(g) → PH₂* + C(CH₃)₃*", "note": "No path was found."}, {"member": "PH₃(g) → PH₂* + H*", "r²SCAN+rVV10": 0.05, "HSE06-D3(BJ)": 0.08, "rev-vdW-DF2": 0.07, "RPBE": 0.07, "ωB97M-V": 0.26}, {"member": "Sb(CH₃)₃(g) → Sb(CH₃)₂* + CH₃*", "r²SCAN+rVV10": 1.33, "HSE06-D3(BJ)": 1.51, "rev-vdW-DF2": 1.23, "RPBE": 1.39, "ωB97M-V": 1.68}, {"member": "SbCl₃(g) → SbCl₂* + Cl*", "note": "A path with no barrier was found."}, {"member": "SbH₃(g) → SbH₂* + H*", "note": "A path with no barrier was found."}, {"member": "Si(SiH₃)₄(g) → Si(SiH₃)₃* + SiH₃*", "note": "Its own record lists a doubt.", "r²SCAN+rVV10": 0.52, "HSE06-D3(BJ)": 0.52, "rev-vdW-DF2": 0.47, "RPBE": 0.73}, {"member": "SiCl₄(g) → SiCl₃* + Cl*", "r²SCAN+rVV10": 0.46, "HSE06-D3(BJ)": 0.49, "rev-vdW-DF2": 0.25, "RPBE": 0.54}, {"member": "SiF₄(g) → SiF₃* + F*", "r²SCAN+rVV10": 0.49, "HSE06-D3(BJ)": 0.48, "rev-vdW-DF2": 0.23, "RPBE": 0.39, "ωB97M-V": 0.22}, {"member": "SiHCl₃(g) → SiCl₃* + H*", "r²SCAN+rVV10": 0.13, "HSE06-D3(BJ)": 0.1, "rev-vdW-DF2": -0.03, "RPBE": 0.12}, {"member": "SiHCl₃(g) → SiHCl₂* + Cl*", "r²SCAN+rVV10": 0.38, "HSE06-D3(BJ)": 0.36, "rev-vdW-DF2": 0.16, "RPBE": 0.29}, {"member": "SiH₂Br₂(g) → SiH₂Br* + Br*", "note": "Its own record lists a doubt.", "r²SCAN+rVV10": 0.0, "HSE06-D3(BJ)": -0.01, "rev-vdW-DF2": 0.01, "RPBE": 0.02, "ωB97M-V": 0.01}, {"member": "SiH₂Cl₂(g) → SiHCl₂* + H*", "note": "Its own record lists a doubt.", "r²SCAN+rVV10": 0.12, "HSE06-D3(BJ)": 0.14, "rev-vdW-DF2": 0.02, "RPBE": 0.09}, {"member": "SiH₂Cl₂(g) → SiH₂Cl* + Cl*", "r²SCAN+rVV10": 0.35, "HSE06-D3(BJ)": 0.29, "rev-vdW-DF2": 0.14, "RPBE": 0.25}, {"member": "SiH₂I₂(g) → SiH₂I* + I*", "note": "Its own record lists a doubt.", "r²SCAN+rVV10": 0.02, "HSE06-D3(BJ)": -0.02, "rev-vdW-DF2": 0.02, "RPBE": 0.08}, {"member": "SiH₃CH₃(g) → SiH₂CH₃* + H*", "r²SCAN+rVV10": 0.1, "HSE06-D3(BJ)": 0.14, "rev-vdW-DF2": 0.09, "RPBE": 0.04}, {"member": "SiH₃CH₃(g) → SiH₃* + CH₃*", "r²SCAN+rVV10": 1.0, "HSE06-D3(BJ)": 0.96, "rev-vdW-DF2": 1.04, "RPBE": 1.05}, {"member": "SiH₃Cl(g) → SiH₂Cl* + H*", "note": "Its own record lists a doubt.", "r²SCAN+rVV10": 0.06, "HSE06-D3(BJ)": 0.03, "rev-vdW-DF2": -0.07, "RPBE": -0.03}, {"member": "SiH₃Cl(g) → SiH₃* + Cl*", "r²SCAN+rVV10": 0.23, "HSE06-D3(BJ)": 0.15, "rev-vdW-DF2": 0.05, "RPBE": 0.18, "ωB97M-V": 0.01}, {"member": "SiH₄(g) → SiH₃* + H*", "note": "Its own record lists a doubt. Its saddle is very loose, or another motion's.", "r²SCAN+rVV10": 0.15, "HSE06-D3(BJ)": 0.16, "rev-vdW-DF2": 0.0, "RPBE": 0.02}, {"member": "Si₂Cl₆(g) → SiCl₃* + SiCl₃*", "note": "No path was found."}, {"member": "Si₂Cl₆(g) → Si₂Cl₅* + Cl*", "r²SCAN+rVV10": 0.28, "HSE06-D3(BJ)": 0.21, "rev-vdW-DF2": 0.02, "RPBE": 0.33}, {"member": "Si₂H₆(g) → SiH₃* + SiH₃*", "r²SCAN+rVV10": 0.29, "HSE06-D3(BJ)": 0.29, "rev-vdW-DF2": 0.14, "RPBE": 0.3}, {"member": "Si₂H₆(g) → Si₂H₅* + H*", "note": "A path with no barrier was found."}, {"member": "Si₃H₈(g) → SiH(SiH₃)₂* + H*", "note": "Its own record lists a doubt. Its saddle is very loose, or another motion's.", "r²SCAN+rVV10": 0.15, "HSE06-D3(BJ)": 0.25, "rev-vdW-DF2": 0.13, "RPBE": -0.06}, {"member": "Si₃H₈(g) → Si₂H₅* + SiH₃*", "r²SCAN+rVV10": 0.28, "HSE06-D3(BJ)": 0.31, "rev-vdW-DF2": 0.15, "RPBE": 0.19}, {"member": "Si₃H₈(g) → Si₃H₇* + H*", "r²SCAN+rVV10": 0.02, "HSE06-D3(BJ)": 0.03, "rev-vdW-DF2": 0.03, "RPBE": 0.07}, {"member": "Si₄H₁₀(g) → Si₂H₅* + Si₂H₅*", "note": "Its own record lists a doubt.", "r²SCAN+rVV10": 0.31, "HSE06-D3(BJ)": 0.4, "rev-vdW-DF2": 0.32, "RPBE": 0.32}, {"member": "SnCl₄(g) → SnCl₃* + Cl*", "note": "A path with no barrier was found."}, {"member": "SnH₄(g) → SnH₃* + H*", "note": "A path with no barrier was found."}], "agreement": {"margin": 0.03, "all methods but RPBE": {"on_each_member's_sign": {"agree": 26, "disagree": 1, "too_close_to_tell": 10}, "on_each_pair's_order": {"agree": 407, "disagree": 79, "too_close_to_tell": 180}}, "all methods": {"on_each_member's_sign": {"agree": 22, "disagree": 3, "too_close_to_tell": 12}, "on_each_pair's_order": {"agree": 357, "disagree": 138, "too_close_to_tell": 171}}, "HSE06-D3(BJ) against r²SCAN+rVV10": {"on_each_member's_sign": {"agree": 33, "disagree": 0, "too_close_to_tell": 4}, "on_each_pair's_order": {"agree": 520, "disagree": 8, "too_close_to_tell": 138}, "mean_difference": 0.0186, "mean_absolute_difference_as_percent_of_the_mean_size": 17.1, "mean_absolute_difference_in_changes_between_members_as_percent_of_their_mean_size": 23.3}, "rev-vdW-DF2 against r²SCAN+rVV10": {"on_each_member's_sign": {"agree": 27, "disagree": 1, "too_close_to_tell": 9}, "on_each_pair's_order": {"agree": 439, "disagree": 60, "too_close_to_tell": 167}, "mean_difference": -0.0703, "mean_absolute_difference_as_percent_of_the_mean_size": 33.8, "mean_absolute_difference_in_changes_between_members_as_percent_of_their_mean_size": 42.3}, "ωB97M-V against r²SCAN+rVV10": {"on_each_member's_sign": {"agree": 9, "disagree": 0, "too_close_to_tell": 2}, "on_each_pair's_order": {"agree": 35, "disagree": 13, "too_close_to_tell": 7}, "mean_difference": 0.0809, "mean_absolute_difference_as_percent_of_the_mean_size": 62.4, "mean_absolute_difference_in_changes_between_members_as_percent_of_their_mean_size": 64.3}, "RPBE against r²SCAN+rVV10": {"on_each_member's_sign": {"agree": 27, "disagree": 2, "too_close_to_tell": 8}, "on_each_pair's_order": {"agree": 474, "disagree": 54, "too_close_to_tell": 138}, "mean_difference": -0.0124, "mean_absolute_difference_as_percent_of_the_mean_size": 30.5, "mean_absolute_difference_in_changes_between_members_as_percent_of_their_mean_size": 41.8}}}, {"quantity": "the largest rise on the whole way from the reactants to the products, any desorption included, in eV", "methods_and_checks": ["Plane-wave PAW DFT on slabs in the DFT code, with no zero-point terms. A learned potential proposed the structures, r²SCAN+rVV10 converged them, and any other method is a single point on those. This sort of step missed our check against measurements. Against 3 measured activation energies of hydrides' and HCl's sticking on Si(001) and Ge(001), with zero-point terms added and the lowest of our mechanisms for each, r²SCAN+rVV10 was off by 0.33 eV on average (98% of their mean size), and too low in each. On the same structures the error was 0.26 eV (77%) in HSE06-D3(BJ), 0.21 eV (62%) in rev-vdW-DF2, 0.19 eV (57%) in RPBE. An apparent activation energy of sticking is only a rough measure of the saddle's energy from the gas. RPBE has no dispersion term, so can put a state that dispersion binds, as it does a large adsorbed molecule, far too high. The methods' agreement is therefore also counted without it."], "members": [{"member": "Al(CH₃)₃(g) → Al(CH₃)₂* + CH₃*", "note": "No saddle was found.", "r²SCAN+rVV10": 0.0}, {"member": "AlCl₃(g) → AlCl₂* + Cl*", "note": "No saddle was found, and the barrier is unknown."}, {"member": "AsCl₃(g) → AsCl₂* + Cl*", "note": "A path with no barrier was found. The rise from the adsorbed complex is unknown."}, {"member": "AsH₂C(CH₃)₃(g) → AsHC(CH₃)₃* + H*", "note": "A path with no barrier was found. The rise from the adsorbed complex is unknown."}, {"member": "AsH₃(g) → AsH₂* + H*", "note": "A path with no barrier was found. The rise from the adsorbed complex is unknown."}, {"member": "B(CH₃)₃(g) → B(CH₃)₂* + CH₃*", "r²SCAN+rVV10": 0.18, "HSE06-D3(BJ)": 0.16, "rev-vdW-DF2": 0.26, "RPBE": 0.38}, {"member": "BCl₃(g) → BCl₂* + Cl*", "note": "No saddle was found.", "r²SCAN+rVV10": 0.0}, {"member": "BH₃(g) → BH₂* + H*", "note": "No saddle was found.", "r²SCAN+rVV10": 0.0}, {"member": "Ga(CH₃)₃(g) → Ga(CH₃)₂* + CH₃*", "note": "A path with no barrier was found. The rise from the adsorbed complex is unknown."}, {"member": "Ga(C₂H₅)₃(g) → Ga(C₂H₅)₂* + C₂H₅*", "note": "A path with no barrier was found. The rise from the adsorbed complex is unknown."}, {"member": "GaCl₃(g) → GaCl₂* + Cl*", "note": "No saddle was found.", "r²SCAN+rVV10": 0.0}, {"member": "GeCl₄(g) → GeCl₃* + Cl*", "note": "Its own record lists a doubt.", "r²SCAN+rVV10": 0.17, "HSE06-D3(BJ)": 0.2, "rev-vdW-DF2": 0.06, "RPBE": 0.65}, {"member": "GeH₃CH₃(g) → GeH₂CH₃* + H*", "r²SCAN+rVV10": 0.07, "HSE06-D3(BJ)": 0.11, "rev-vdW-DF2": 0.07, "RPBE": 0.03}, {"member": "GeH₃Cl(g) → GeH₃* + Cl*", "r²SCAN+rVV10": 0.15, "HSE06-D3(BJ)": 0.13, "rev-vdW-DF2": 0.14, "RPBE": 0.24, "ωB97M-V": 0.22}, {"member": "GeH₃C₄H₉(g) → GeH₂C₄H₉* + H*", "note": "Its own record lists a doubt. Its saddle is very loose, or another motion's.", "r²SCAN+rVV10": 0.11, "HSE06-D3(BJ)": 0.16, "rev-vdW-DF2": 0.07, "RPBE": 0.09}, {"member": "GeH₃SiH₃(g) → GeH₂SiH₃* + H*", "r²SCAN+rVV10": 0.05, "HSE06-D3(BJ)": 0.1, "rev-vdW-DF2": 0.05, "RPBE": 0.1}, {"member": "GeH₃SiH₃(g) → GeH₃* + SiH₃*", "note": "Its own record lists a doubt.", "r²SCAN+rVV10": 0.24, "HSE06-D3(BJ)": 0.23, "rev-vdW-DF2": 0.27, "RPBE": 0.47}, {"member": "GeH₄(g) → GeH₃* + H*", "note": "Its own record lists a doubt. Its saddle is very loose, or another motion's.", "r²SCAN+rVV10": 0.11, "HSE06-D3(BJ)": 0.16, "rev-vdW-DF2": 0.03, "RPBE": 0.13}, {"member": "Ge₂H₆(g) → GeH₃* + GeH₃*", "note": "Its own record lists a doubt.", "r²SCAN+rVV10": 0.5, "HSE06-D3(BJ)": 0.55, "rev-vdW-DF2": 0.31, "RPBE": 0.72}, {"member": "Ge₂H₆(g) → Ge₂H₅* + H*", "note": "Its own record lists a doubt. Its saddle is very loose, or another motion's.", "r²SCAN+rVV10": 0.07, "HSE06-D3(BJ)": 0.15, "rev-vdW-DF2": 0.02, "RPBE": 0.33}, {"member": "H₂O(g) → OH* + H*", "r²SCAN+rVV10": 0.04, "HSE06-D3(BJ)": 0.1, "rev-vdW-DF2": 0.05, "RPBE": 0.07, "ωB97M-V": 0.16}, {"member": "H₂S(g) → SH* + H*", "note": "No saddle was found.", "r²SCAN+rVV10": 0.0}, {"member": "H₂Se(g) → SeH* + H*", "note": "A path with no barrier was found. The rise from the adsorbed complex is unknown."}, {"member": "In(CH₃)₃(g) → In(CH₃)₂* + CH₃*", "note": "No saddle was found. Its own record lists a doubt.", "r²SCAN+rVV10": 0.0}, {"member": "InCl₃(g) → InCl₂* + Cl*", "note": "No saddle was found, and the barrier is unknown."}, {"member": "NH₃(g) → NH₂* + H*", "r²SCAN+rVV10": 0.39, "HSE06-D3(BJ)": 0.5, "rev-vdW-DF2": 0.39, "RPBE": 0.42, "ωB97M-V": 0.62}, {"member": "P(SiH₃)₃(g) → P(SiH₃)₂* + SiH₃*", "note": "Its own record lists a doubt.", "r²SCAN+rVV10": 0.09, "HSE06-D3(BJ)": 0.12, "rev-vdW-DF2": 0.13, "RPBE": 0.16, "ωB97M-V": 0.22}, {"member": "PCl₃(g) → PCl₂* + Cl*", "r²SCAN+rVV10": 0.11, "HSE06-D3(BJ)": 0.11, "rev-vdW-DF2": 0.09, "RPBE": 0.08, "ωB97M-V": 0.09}, {"member": "PH₂C(CH₃)₃(g) → PHC(CH₃)₃* + H*", "r²SCAN+rVV10": 0.18, "HSE06-D3(BJ)": 0.22, "rev-vdW-DF2": 0.17, "RPBE": 0.07, "ωB97M-V": 0.46}, {"member": "PH₂C(CH₃)₃(g) → PH₂* + C(CH₃)₃*", "note": "No path was found."}, {"member": "PH₃(g) → PH₂* + H*", "r²SCAN+rVV10": 0.05, "HSE06-D3(BJ)": 0.08, "rev-vdW-DF2": 0.07, "RPBE": 0.07, "ωB97M-V": 0.26}, {"member": "Sb(CH₃)₃(g) → Sb(CH₃)₂* + CH₃*", "r²SCAN+rVV10": 1.33, "HSE06-D3(BJ)": 1.51, "rev-vdW-DF2": 1.23, "RPBE": 1.39, "ωB97M-V": 1.68}, {"member": "SbCl₃(g) → SbCl₂* + Cl*", "note": "No saddle was found.", "r²SCAN+rVV10": 0.0}, {"member": "SbH₃(g) → SbH₂* + H*", "note": "No saddle was found.", "r²SCAN+rVV10": 0.0}, {"member": "Si(SiH₃)₄(g) → Si(SiH₃)₃* + SiH₃*", "note": "Its own record lists a doubt.", "r²SCAN+rVV10": 0.52, "HSE06-D3(BJ)": 0.52, "rev-vdW-DF2": 0.47, "RPBE": 1.2}, {"member": "SiCl₄(g) → SiCl₃* + Cl*", "r²SCAN+rVV10": 0.46, "HSE06-D3(BJ)": 0.49, "rev-vdW-DF2": 0.25, "RPBE": 0.81}, {"member": "SiF₄(g) → SiF₃* + F*", "r²SCAN+rVV10": 0.49, "HSE06-D3(BJ)": 0.48, "rev-vdW-DF2": 0.23, "RPBE": 0.58, "ωB97M-V": 0.22}, {"member": "SiHCl₃(g) → SiCl₃* + H*", "r²SCAN+rVV10": 0.13, "HSE06-D3(BJ)": 0.1, "rev-vdW-DF2": 0.0, "RPBE": 0.31}, {"member": "SiHCl₃(g) → SiHCl₂* + Cl*", "r²SCAN+rVV10": 0.38, "HSE06-D3(BJ)": 0.36, "rev-vdW-DF2": 0.16, "RPBE": 0.54}, {"member": "SiH₂Br₂(g) → SiH₂Br* + Br*", "note": "Its own record lists a doubt.", "r²SCAN+rVV10": 0.0, "HSE06-D3(BJ)": 0.0, "rev-vdW-DF2": 0.01, "RPBE": 0.13, "ωB97M-V": 0.01}, {"member": "SiH₂Cl₂(g) → SiHCl₂* + H*", "note": "Its own record lists a doubt.", "r²SCAN+rVV10": 0.12, "HSE06-D3(BJ)": 0.14, "rev-vdW-DF2": 0.02, "RPBE": 0.19}, {"member": "SiH₂Cl₂(g) → SiH₂Cl* + Cl*", "r²SCAN+rVV10": 0.35, "HSE06-D3(BJ)": 0.29, "rev-vdW-DF2": 0.14, "RPBE": 0.5}, {"member": "SiH₂I₂(g) → SiH₂I* + I*", "note": "Its own record lists a doubt.", "r²SCAN+rVV10": 0.02, "HSE06-D3(BJ)": 0.0, "rev-vdW-DF2": 0.02, "RPBE": 0.22}, {"member": "SiH₃CH₃(g) → SiH₂CH₃* + H*", "r²SCAN+rVV10": 0.1, "HSE06-D3(BJ)": 0.14, "rev-vdW-DF2": 0.09, "RPBE": 0.12}, {"member": "SiH₃CH₃(g) → SiH₃* + CH₃*", "r²SCAN+rVV10": 1.0, "HSE06-D3(BJ)": 0.96, "rev-vdW-DF2": 1.04, "RPBE": 1.13}, {"member": "SiH₃Cl(g) → SiH₂Cl* + H*", "note": "Its own record lists a doubt.", "r²SCAN+rVV10": 0.06, "HSE06-D3(BJ)": 0.03, "rev-vdW-DF2": 0.0, "RPBE": 0.1}, {"member": "SiH₃Cl(g) → SiH₃* + Cl*", "r²SCAN+rVV10": 0.23, "HSE06-D3(BJ)": 0.15, "rev-vdW-DF2": 0.05, "RPBE": 0.41, "ωB97M-V": 0.01}, {"member": "SiH₄(g) → SiH₃* + H*", "note": "Its own record lists a doubt. Its saddle is very loose, or another motion's.", "r²SCAN+rVV10": 0.15, "HSE06-D3(BJ)": 0.16, "rev-vdW-DF2": 0.0, "RPBE": 0.13}, {"member": "Si₂Cl₆(g) → SiCl₃* + SiCl₃*", "note": "No path was found."}, {"member": "Si₂Cl₆(g) → Si₂Cl₅* + Cl*", "r²SCAN+rVV10": 0.28, "HSE06-D3(BJ)": 0.21, "rev-vdW-DF2": 0.02, "RPBE": 0.9}, {"member": "Si₂H₆(g) → SiH₃* + SiH₃*", "r²SCAN+rVV10": 0.29, "HSE06-D3(BJ)": 0.29, "rev-vdW-DF2": 0.14, "RPBE": 0.54}, {"member": "Si₂H₆(g) → Si₂H₅* + H*", "note": "A path with no barrier was found. The rise from the adsorbed complex is unknown."}, {"member": "Si₃H₈(g) → SiH(SiH₃)₂* + H*", "note": "Its own record lists a doubt. Its saddle is very loose, or another motion's.", "r²SCAN+rVV10": 0.15, "HSE06-D3(BJ)": 0.25, "rev-vdW-DF2": 0.13, "RPBE": 0.28}, {"member": "Si₃H₈(g) → Si₂H₅* + SiH₃*", "r²SCAN+rVV10": 0.28, "HSE06-D3(BJ)": 0.31, "rev-vdW-DF2": 0.15, "RPBE": 0.53}, {"member": "Si₃H₈(g) → Si₃H₇* + H*", "r²SCAN+rVV10": 0.02, "HSE06-D3(BJ)": 0.03, "rev-vdW-DF2": 0.03, "RPBE": 0.38}, {"member": "Si₄H₁₀(g) → Si₂H₅* + Si₂H₅*", "note": "Its own record lists a doubt.", "r²SCAN+rVV10": 0.31, "HSE06-D3(BJ)": 0.4, "rev-vdW-DF2": 0.32, "RPBE": 0.59}, {"member": "SnCl₄(g) → SnCl₃* + Cl*", "note": "No saddle was found.", "r²SCAN+rVV10": 0.0}, {"member": "SnH₄(g) → SnH₃* + H*", "note": "A path with no barrier was found. The rise from the adsorbed complex is unknown."}], "agreement": {"margin": 0.03, "all methods but RPBE": {"on_each_member's_sign": {"agree": 26, "disagree": 0, "too_close_to_tell": 11}, "on_each_pair's_order": {"agree": 401, "disagree": 73, "too_close_to_tell": 192}}, "all methods": {"on_each_member's_sign": {"agree": 25, "disagree": 0, "too_close_to_tell": 12}, "on_each_pair's_order": {"agree": 338, "disagree": 165, "too_close_to_tell": 163}}, "HSE06-D3(BJ) against r²SCAN+rVV10": {"on_each_member's_sign": {"agree": 33, "disagree": 0, "too_close_to_tell": 4}, "on_each_pair's_order": {"agree": 518, "disagree": 8, "too_close_to_tell": 140}, "mean_difference": 0.0195, "mean_absolute_difference_as_percent_of_the_mean_size": 16.8, "mean_absolute_difference_in_changes_between_members_as_percent_of_their_mean_size": 22.9}, "rev-vdW-DF2 against r²SCAN+rVV10": {"on_each_member's_sign": {"agree": 27, "disagree": 0, "too_close_to_tell": 10}, "on_each_pair's_order": {"agree": 433, "disagree": 53, "too_close_to_tell": 180}, "mean_difference": -0.0676, "mean_absolute_difference_as_percent_of_the_mean_size": 32.7, "mean_absolute_difference_in_changes_between_members_as_percent_of_their_mean_size": 41.6}, "ωB97M-V against r²SCAN+rVV10": {"on_each_member's_sign": {"agree": 9, "disagree": 0, "too_close_to_tell": 2}, "on_each_pair's_order": {"agree": 35, "disagree": 13, "too_close_to_tell": 7}, "mean_difference": 0.0809, "mean_absolute_difference_as_percent_of_the_mean_size": 62.4, "mean_absolute_difference_in_changes_between_members_as_percent_of_their_mean_size": 64.3}, "RPBE against r²SCAN+rVV10": {"on_each_member's_sign": {"agree": 33, "disagree": 0, "too_close_to_tell": 4}, "on_each_pair's_order": {"agree": 475, "disagree": 67, "too_close_to_tell": 124}, "mean_difference": 0.157, "mean_absolute_difference_as_percent_of_the_mean_size": 68.1, "mean_absolute_difference_in_changes_between_members_as_percent_of_their_mean_size": 73.5}}}, {"quantity": "the saddle's energy from the gas, in eV", "methods_and_checks": ["Plane-wave PAW DFT on slabs in the DFT code, with no zero-point terms. A learned potential proposed the structures, r²SCAN+rVV10 converged them, and any other method is a single point on those. This sort of step missed our check against measurements. Against 3 measured activation energies of hydrides' and HCl's sticking on Si(001) and Ge(001), with zero-point terms added and the lowest of our mechanisms for each, r²SCAN+rVV10 was off by 0.33 eV on average (98% of their mean size), and too low in each. On the same structures the error was 0.26 eV (77%) in HSE06-D3(BJ), 0.21 eV (62%) in rev-vdW-DF2, 0.19 eV (57%) in RPBE. An apparent activation energy of sticking is only a rough measure of the saddle's energy from the gas. RPBE has no dispersion term, so can put a state that dispersion binds, as it does a large adsorbed molecule, far too high. The methods' agreement is therefore also counted without it."], "members": [{"member": "Al(CH₃)₃(g) → Al(CH₃)₂* + CH₃*", "note": "A path with no barrier was found."}, {"member": "AlCl₃(g) → AlCl₂* + Cl*", "note": "No saddle was found, and the barrier is unknown."}, {"member": "AsCl₃(g) → AsCl₂* + Cl*", "note": "A path with no barrier was found."}, {"member": "AsH₂C(CH₃)₃(g) → AsHC(CH₃)₃* + H*", "note": "A path with no barrier was found."}, {"member": "AsH₃(g) → AsH₂* + H*", "note": "A path with no barrier was found."}, {"member": "B(CH₃)₃(g) → B(CH₃)₂* + CH₃*", "r²SCAN+rVV10": -0.32, "HSE06-D3(BJ)": -0.41, "rev-vdW-DF2": -0.46, "RPBE": 0.38}, {"member": "BCl₃(g) → BCl₂* + Cl*", "note": "A path with no barrier was found."}, {"member": "BH₃(g) → BH₂* + H*", "note": "A path with no barrier was found."}, {"member": "Ga(CH₃)₃(g) → Ga(CH₃)₂* + CH₃*", "note": "A path with no barrier was found."}, {"member": "Ga(C₂H₅)₃(g) → Ga(C₂H₅)₂* + C₂H₅*", "note": "A path with no barrier was found."}, {"member": "GaCl₃(g) → GaCl₂* + Cl*", "note": "A path with no barrier was found."}, {"member": "GeCl₄(g) → GeCl₃* + Cl*", "note": "Its own record lists a doubt.", "r²SCAN+rVV10": -0.2, "HSE06-D3(BJ)": -0.33, "rev-vdW-DF2": -0.33, "RPBE": 0.65}, {"member": "GeH₃CH₃(g) → GeH₂CH₃* + H*", "r²SCAN+rVV10": -0.28, "HSE06-D3(BJ)": -0.37, "rev-vdW-DF2": -0.48, "RPBE": 0.02}, {"member": "GeH₃Cl(g) → GeH₃* + Cl*", "r²SCAN+rVV10": -0.28, "HSE06-D3(BJ)": -0.49, "rev-vdW-DF2": -0.48, "RPBE": 0.24, "ωB97M-V": -0.58}, {"member": "GeH₃C₄H₉(g) → GeH₂C₄H₉* + H*", "note": "Its own record lists a doubt. Its saddle is very loose, or another motion's.", "r²SCAN+rVV10": -0.42, "HSE06-D3(BJ)": -0.56, "rev-vdW-DF2": -0.64, "RPBE": 0.09}, {"member": "GeH₃SiH₃(g) → GeH₂SiH₃* + H*", "r²SCAN+rVV10": -0.37, "HSE06-D3(BJ)": -0.52, "rev-vdW-DF2": -0.58, "RPBE": 0.01}, {"member": "GeH₃SiH₃(g) → GeH₃* + SiH₃*", "note": "Its own record lists a doubt.", "r²SCAN+rVV10": -0.18, "HSE06-D3(BJ)": -0.4, "rev-vdW-DF2": -0.36, "RPBE": 0.47}, {"member": "GeH₄(g) → GeH₃* + H*", "note": "Its own record lists a doubt. Its saddle is very loose, or another motion's.", "r²SCAN+rVV10": -0.13, "HSE06-D3(BJ)": -0.21, "rev-vdW-DF2": -0.34, "RPBE": 0.03}, {"member": "Ge₂H₆(g) → GeH₃* + GeH₃*", "note": "Its own record lists a doubt.", "r²SCAN+rVV10": 0.07, "HSE06-D3(BJ)": -0.11, "rev-vdW-DF2": -0.13, "RPBE": 0.72}, {"member": "Ge₂H₆(g) → Ge₂H₅* + H*", "note": "Its own record lists a doubt. Its saddle is very loose, or another motion's.", "r²SCAN+rVV10": -0.35, "HSE06-D3(BJ)": -0.51, "rev-vdW-DF2": -0.57, "RPBE": 0.02}, {"member": "H₂O(g) → OH* + H*", "r²SCAN+rVV10": -0.65, "HSE06-D3(BJ)": -0.59, "rev-vdW-DF2": -0.75, "RPBE": -0.34, "ωB97M-V": -0.81}, {"member": "H₂S(g) → SH* + H*", "note": "A path with no barrier was found."}, {"member": "H₂Se(g) → SeH* + H*", "note": "A path with no barrier was found."}, {"member": "In(CH₃)₃(g) → In(CH₃)₂* + CH₃*", "note": "A path with no barrier was found."}, {"member": "InCl₃(g) → InCl₂* + Cl*", "note": "No saddle was found, and the barrier is unknown."}, {"member": "NH₃(g) → NH₂* + H*", "r²SCAN+rVV10": -0.94, "HSE06-D3(BJ)": -0.89, "rev-vdW-DF2": -1.02, "RPBE": -0.59, "ωB97M-V": -1.03}, {"member": "P(SiH₃)₃(g) → P(SiH₃)₂* + SiH₃*", "note": "Its own record lists a doubt.", "r²SCAN+rVV10": -1.32, "HSE06-D3(BJ)": -1.74, "rev-vdW-DF2": -1.45, "RPBE": -0.22, "ωB97M-V": -1.61}, {"member": "PCl₃(g) → PCl₂* + Cl*", "r²SCAN+rVV10": -1.0, "HSE06-D3(BJ)": -1.16, "rev-vdW-DF2": -1.16, "RPBE": -0.06, "ωB97M-V": -1.14}, {"member": "PH₂C(CH₃)₃(g) → PHC(CH₃)₃* + H*", "r²SCAN+rVV10": -1.35, "HSE06-D3(BJ)": -1.54, "rev-vdW-DF2": -1.41, "RPBE": -0.66, "ωB97M-V": -1.36}, {"member": "PH₂C(CH₃)₃(g) → PH₂* + C(CH₃)₃*", "note": "No path was found."}, {"member": "PH₃(g) → PH₂* + H*", "r²SCAN+rVV10": -0.91, "HSE06-D3(BJ)": -1.06, "rev-vdW-DF2": -0.98, "RPBE": -0.54, "ωB97M-V": -0.92}, {"member": "Sb(CH₃)₃(g) → Sb(CH₃)₂* + CH₃*", "r²SCAN+rVV10": -0.08, "HSE06-D3(BJ)": -0.24, "rev-vdW-DF2": -0.21, "RPBE": 0.7, "ωB97M-V": -0.08}, {"member": "SbCl₃(g) → SbCl₂* + Cl*", "note": "A path with no barrier was found."}, {"member": "SbH₃(g) → SbH₂* + H*", "note": "A path with no barrier was found."}, {"member": "Si(SiH₃)₄(g) → Si(SiH₃)₃* + SiH₃*", "note": "Its own record lists a doubt.", "r²SCAN+rVV10": -0.09, "HSE06-D3(BJ)": -0.42, "rev-vdW-DF2": -0.21, "RPBE": 1.2}, {"member": "SiCl₄(g) → SiCl₃* + Cl*", "r²SCAN+rVV10": 0.09, "HSE06-D3(BJ)": -0.07, "rev-vdW-DF2": -0.14, "RPBE": 0.81}, {"member": "SiF₄(g) → SiF₃* + F*", "r²SCAN+rVV10": 0.23, "HSE06-D3(BJ)": 0.19, "rev-vdW-DF2": 0.02, "RPBE": 0.58, "ωB97M-V": -0.04}, {"member": "SiHCl₃(g) → SiCl₃* + H*", "r²SCAN+rVV10": -0.23, "HSE06-D3(BJ)": -0.44, "rev-vdW-DF2": -0.43, "RPBE": 0.31}, {"member": "SiHCl₃(g) → SiHCl₂* + Cl*", "r²SCAN+rVV10": -0.01, "HSE06-D3(BJ)": -0.23, "rev-vdW-DF2": -0.26, "RPBE": 0.54}, {"member": "SiH₂Br₂(g) → SiH₂Br* + Br*", "note": "Its own record lists a doubt.", "r²SCAN+rVV10": -0.42, "HSE06-D3(BJ)": -0.7, "rev-vdW-DF2": -0.63, "RPBE": 0.13, "ωB97M-V": -0.72}, {"member": "SiH₂Cl₂(g) → SiHCl₂* + H*", "note": "Its own record lists a doubt.", "r²SCAN+rVV10": -0.26, "HSE06-D3(BJ)": -0.44, "rev-vdW-DF2": -0.45, "RPBE": 0.19}, {"member": "SiH₂Cl₂(g) → SiH₂Cl* + Cl*", "r²SCAN+rVV10": -0.02, "HSE06-D3(BJ)": -0.26, "rev-vdW-DF2": -0.25, "RPBE": 0.5}, {"member": "SiH₂I₂(g) → SiH₂I* + I*", "note": "Its own record lists a doubt.", "r²SCAN+rVV10": -0.48, "HSE06-D3(BJ)": -0.85, "rev-vdW-DF2": -0.7, "RPBE": 0.22}, {"member": "SiH₃CH₃(g) → SiH₂CH₃* + H*", "r²SCAN+rVV10": -0.2, "HSE06-D3(BJ)": -0.3, "rev-vdW-DF2": -0.39, "RPBE": 0.12}, {"member": "SiH₃CH₃(g) → SiH₃* + CH₃*", "r²SCAN+rVV10": 0.7, "HSE06-D3(BJ)": 0.52, "rev-vdW-DF2": 0.56, "RPBE": 1.13}, {"member": "SiH₃Cl(g) → SiH₂Cl* + H*", "note": "Its own record lists a doubt.", "r²SCAN+rVV10": -0.27, "HSE06-D3(BJ)": -0.46, "rev-vdW-DF2": -0.48, "RPBE": 0.07}, {"member": "SiH₃Cl(g) → SiH₃* + Cl*", "r²SCAN+rVV10": -0.08, "HSE06-D3(BJ)": -0.3, "rev-vdW-DF2": -0.28, "RPBE": 0.41, "ωB97M-V": -0.39}, {"member": "SiH₄(g) → SiH₃* + H*", "note": "Its own record lists a doubt. Its saddle is very loose, or another motion's.", "r²SCAN+rVV10": -0.09, "HSE06-D3(BJ)": -0.2, "rev-vdW-DF2": -0.3, "RPBE": 0.13}, {"member": "Si₂Cl₆(g) → SiCl₃* + SiCl₃*", "note": "No path was found."}, {"member": "Si₂Cl₆(g) → Si₂Cl₅* + Cl*", "r²SCAN+rVV10": -0.26, "HSE06-D3(BJ)": -0.6, "rev-vdW-DF2": -0.53, "RPBE": 0.9}, {"member": "Si₂H₆(g) → SiH₃* + SiH₃*", "r²SCAN+rVV10": -0.09, "HSE06-D3(BJ)": -0.3, "rev-vdW-DF2": -0.29, "RPBE": 0.54}, {"member": "Si₂H₆(g) → Si₂H₅* + H*", "note": "A path with no barrier was found."}, {"member": "Si₃H₈(g) → SiH(SiH₃)₂* + H*", "note": "Its own record lists a doubt. Its saddle is very loose, or another motion's.", "r²SCAN+rVV10": -0.42, "HSE06-D3(BJ)": -0.64, "rev-vdW-DF2": -0.64, "RPBE": 0.17}, {"member": "Si₃H₈(g) → Si₂H₅* + SiH₃*", "r²SCAN+rVV10": -0.22, "HSE06-D3(BJ)": -0.47, "rev-vdW-DF2": -0.42, "RPBE": 0.53}, {"member": "Si₃H₈(g) → Si₃H₇* + H*", "r²SCAN+rVV10": -0.55, "HSE06-D3(BJ)": -0.84, "rev-vdW-DF2": -0.74, "RPBE": 0.38}, {"member": "Si₄H₁₀(g) → Si₂H₅* + Si₂H₅*", "note": "Its own record lists a doubt.", "r²SCAN+rVV10": -0.35, "HSE06-D3(BJ)": -0.63, "rev-vdW-DF2": -0.57, "RPBE": 0.59}, {"member": "SnCl₄(g) → SnCl₃* + Cl*", "note": "A path with no barrier was found."}, {"member": "SnH₄(g) → SnH₃* + H*", "note": "A path with no barrier was found."}], "agreement": {"margin": 0.03, "all methods but RPBE": {"on_each_member's_sign": {"agree": 32, "disagree": 3, "too_close_to_tell": 2}, "on_each_pair's_order": {"agree": 563, "disagree": 32, "too_close_to_tell": 71}}, "all methods": {"on_each_member's_sign": {"agree": 7, "disagree": 26, "too_close_to_tell": 4}, "on_each_pair's_order": {"agree": 438, "disagree": 165, "too_close_to_tell": 63}}, "HSE06-D3(BJ) against r²SCAN+rVV10": {"on_each_member's_sign": {"agree": 33, "disagree": 2, "too_close_to_tell": 2}, "on_each_pair's_order": {"agree": 572, "disagree": 23, "too_close_to_tell": 71}, "mean_difference": -0.185, "mean_absolute_difference_as_percent_of_the_mean_size": 50.8, "mean_absolute_difference_in_changes_between_members_as_percent_of_their_mean_size": 26.6}, "rev-vdW-DF2 against r²SCAN+rVV10": {"on_each_member's_sign": {"agree": 32, "disagree": 2, "too_close_to_tell": 3}, "on_each_pair's_order": {"agree": 606, "disagree": 5, "too_close_to_tell": 55}, "mean_difference": -0.182, "mean_absolute_difference_as_percent_of_the_mean_size": 48.5, "mean_absolute_difference_in_changes_between_members_as_percent_of_their_mean_size": 13.0}, "ωB97M-V against r²SCAN+rVV10": {"on_each_member's_sign": {"agree": 10, "disagree": 1}, "on_each_pair's_order": {"agree": 52, "disagree": 0, "too_close_to_tell": 3}, "mean_difference": -0.171, "mean_absolute_difference_as_percent_of_the_mean_size": 25.9, "mean_absolute_difference_in_changes_between_members_as_percent_of_their_mean_size": 23.6}, "RPBE against r²SCAN+rVV10": {"on_each_member's_sign": {"agree": 10, "disagree": 21, "too_close_to_tell": 6}, "on_each_pair's_order": {"agree": 483, "disagree": 118, "too_close_to_tell": 65}, "mean_difference": 0.597, "mean_absolute_difference_as_percent_of_the_mean_size": 158.9, "mean_absolute_difference_in_changes_between_members_as_percent_of_their_mean_size": 71.8}}}, {"quantity": "the reaction energy, in eV", "methods_and_checks": ["Plane-wave PAW DFT on slabs in the DFT code, with no zero-point terms. A learned potential proposed the structures, r²SCAN+rVV10 converged them, and any other method is a single point on those. This sort of step missed our check against measurements. Against 3 measured activation energies of hydrides' and HCl's sticking on Si(001) and Ge(001), with zero-point terms added and the lowest of our mechanisms for each, r²SCAN+rVV10 was off by 0.33 eV on average (98% of their mean size), and too low in each. On the same structures the error was 0.26 eV (77%) in HSE06-D3(BJ), 0.21 eV (62%) in rev-vdW-DF2, 0.19 eV (57%) in RPBE. An apparent activation energy of sticking is only a rough measure of the saddle's energy from the gas. RPBE has no dispersion term, so can put a state that dispersion binds, as it does a large adsorbed molecule, far too high. The methods' agreement is therefore also counted without it."], "members": [{"member": "Al(CH₃)₃(g) → Al(CH₃)₂* + CH₃*", "r²SCAN+rVV10": -2.73, "HSE06-D3(BJ)": -2.9, "rev-vdW-DF2": -2.71, "RPBE": -2.0, "ωB97M-V": -3.07}, {"member": "AsCl₃(g) → AsCl₂* + Cl*", "r²SCAN+rVV10": -3.36, "HSE06-D3(BJ)": -3.62, "rev-vdW-DF2": -3.29, "RPBE": -2.37, "ωB97M-V": -3.85}, {"member": "AsH₂C(CH₃)₃(g) → AsHC(CH₃)₃* + H*", "r²SCAN+rVV10": -2.82, "HSE06-D3(BJ)": -2.99, "rev-vdW-DF2": -2.79, "RPBE": -2.03, "ωB97M-V": -3.21}, {"member": "AsH₃(g) → AsH₂* + H*", "r²SCAN+rVV10": -2.72, "HSE06-D3(BJ)": -2.85, "rev-vdW-DF2": -2.69, "RPBE": -2.27, "ωB97M-V": -3.07}, {"member": "B(CH₃)₃(g) → B(CH₃)₂* + CH₃*", "r²SCAN+rVV10": -2.29, "HSE06-D3(BJ)": -2.39, "rev-vdW-DF2": -2.29, "RPBE": -1.58}, {"member": "BCl₃(g) → BCl₂* + Cl*", "r²SCAN+rVV10": -2.56, "HSE06-D3(BJ)": -2.7, "rev-vdW-DF2": -2.55, "RPBE": -1.86, "ωB97M-V": -2.95}, {"member": "BH₃(g) → BH₂* + H*", "r²SCAN+rVV10": -2.38, "HSE06-D3(BJ)": -2.4, "rev-vdW-DF2": -2.37, "RPBE": -1.95, "ωB97M-V": -2.61}, {"member": "Ga(CH₃)₃(g) → Ga(CH₃)₂* + CH₃*", "r²SCAN+rVV10": -3.0, "HSE06-D3(BJ)": -3.16, "rev-vdW-DF2": -2.98, "RPBE": -2.26}, {"member": "Ga(C₂H₅)₃(g) → Ga(C₂H₅)₂* + C₂H₅*", "note": "In RPBE another of its products lies lower.", "r²SCAN+rVV10": -3.28, "HSE06-D3(BJ)": -3.47, "rev-vdW-DF2": -3.24, "RPBE": -2.07}, {"member": "GaCl₃(g) → GaCl₂* + Cl*", "r²SCAN+rVV10": -2.97, "HSE06-D3(BJ)": -3.16, "rev-vdW-DF2": -2.99, "RPBE": -2.26, "ωB97M-V": -3.35}, {"member": "GeCl₄(g) → GeCl₃* + Cl*", "note": "Its own record lists a doubt.", "r²SCAN+rVV10": -3.29, "HSE06-D3(BJ)": -3.54, "rev-vdW-DF2": -3.33, "RPBE": -2.43}, {"member": "GeH₃CH₃(g) → GeH₂CH₃* + H*", "r²SCAN+rVV10": -2.63, "HSE06-D3(BJ)": -2.77, "rev-vdW-DF2": -2.6, "RPBE": -2.09}, {"member": "GeH₃Cl(g) → GeH₃* + Cl*", "r²SCAN+rVV10": -2.94, "HSE06-D3(BJ)": -3.1, "rev-vdW-DF2": -2.92, "RPBE": -2.36, "ωB97M-V": -3.3}, {"member": "GeH₃C₄H₉(g) → GeH₂C₄H₉* + H*", "note": "Its own record lists a doubt.", "r²SCAN+rVV10": -2.79, "HSE06-D3(BJ)": -2.96, "rev-vdW-DF2": -2.78, "RPBE": -2.04}, {"member": "GeH₃SiH₃(g) → GeH₂SiH₃* + H*", "r²SCAN+rVV10": -2.75, "HSE06-D3(BJ)": -2.95, "rev-vdW-DF2": -2.74, "RPBE": -2.06}, {"member": "GeH₃SiH₃(g) → GeH₃* + SiH₃*", "note": "Its own record lists a doubt.", "r²SCAN+rVV10": -2.74, "HSE06-D3(BJ)": -2.99, "rev-vdW-DF2": -2.75, "RPBE": -2.08}, {"member": "GeH₄(g) → GeH₃* + H*", "note": "Its own record lists a doubt.", "r²SCAN+rVV10": -2.61, "HSE06-D3(BJ)": -2.74, "rev-vdW-DF2": -2.59, "RPBE": -2.18}, {"member": "Ge₂H₆(g) → GeH₃* + GeH₃*", "note": "Its own record lists a doubt.", "r²SCAN+rVV10": -2.72, "HSE06-D3(BJ)": -2.98, "rev-vdW-DF2": -2.71, "RPBE": -2.05}, {"member": "Ge₂H₆(g) → Ge₂H₅* + H*", "note": "Its own record lists a doubt.", "r²SCAN+rVV10": -2.73, "HSE06-D3(BJ)": -2.92, "rev-vdW-DF2": -2.72, "RPBE": -2.16}, {"member": "H₂O(g) → OH* + H*", "r²SCAN+rVV10": -2.9, "HSE06-D3(BJ)": -2.78, "rev-vdW-DF2": -2.81, "RPBE": -2.47, "ωB97M-V": -3.23}, {"member": "H₂S(g) → SH* + H*", "r²SCAN+rVV10": -2.85, "HSE06-D3(BJ)": -2.89, "rev-vdW-DF2": -2.8, "RPBE": -2.42}, {"member": "H₂Se(g) → SeH* + H*", "r²SCAN+rVV10": -2.97, "HSE06-D3(BJ)": -3.06, "rev-vdW-DF2": -2.92, "RPBE": -2.52, "ωB97M-V": -3.32}, {"member": "In(CH₃)₃(g) → In(CH₃)₂* + CH₃*", "note": "Its own record lists a doubt.", "r²SCAN+rVV10": -3.26, "HSE06-D3(BJ)": -3.43, "rev-vdW-DF2": -3.2, "RPBE": -2.48, "ωB97M-V": -3.6}, {"member": "InCl₃(g) → InCl₂* + Cl*", "r²SCAN+rVV10": -3.25, "HSE06-D3(BJ)": -3.45, "rev-vdW-DF2": -3.22, "RPBE": -2.47, "ωB97M-V": -3.6}, {"member": "NH₃(g) → NH₂* + H*", "r²SCAN+rVV10": -2.51, "HSE06-D3(BJ)": -2.47, "rev-vdW-DF2": -2.46, "RPBE": -2.08, "ωB97M-V": -2.88}, {"member": "P(SiH₃)₃(g) → P(SiH₃)₂* + SiH₃*", "note": "Its own record lists a doubt.", "r²SCAN+rVV10": -2.78, "HSE06-D3(BJ)": -3.18, "rev-vdW-DF2": -2.83, "RPBE": -1.74, "ωB97M-V": -3.25}, {"member": "PCl₃(g) → PCl₂* + Cl*", "r²SCAN+rVV10": -3.3, "HSE06-D3(BJ)": -3.53, "rev-vdW-DF2": -3.24, "RPBE": -2.36, "ωB97M-V": -3.76}, {"member": "PH₂C(CH₃)₃(g) → PHC(CH₃)₃* + H*", "r²SCAN+rVV10": -2.69, "HSE06-D3(BJ)": -2.84, "rev-vdW-DF2": -2.67, "RPBE": -1.81, "ωB97M-V": -3.09}, {"member": "PH₂C(CH₃)₃(g) → PH₂* + C(CH₃)₃*", "r²SCAN+rVV10": -2.77, "HSE06-D3(BJ)": -2.97, "rev-vdW-DF2": -2.74, "RPBE": -1.67, "ωB97M-V": -3.23}, {"member": "PH₃(g) → PH₂* + H*", "r²SCAN+rVV10": -2.58, "HSE06-D3(BJ)": -2.68, "rev-vdW-DF2": -2.55, "RPBE": -2.15, "ωB97M-V": -2.92}, {"member": "Sb(CH₃)₃(g) → Sb(CH₃)₂* + CH₃*", "r²SCAN+rVV10": -3.13, "HSE06-D3(BJ)": -3.4, "rev-vdW-DF2": -3.1, "RPBE": -2.22, "ωB97M-V": -3.54}, {"member": "SbCl₃(g) → SbCl₂* + Cl*", "r²SCAN+rVV10": -3.11, "HSE06-D3(BJ)": -3.43, "rev-vdW-DF2": -3.08, "RPBE": -2.13, "ωB97M-V": -3.6}, {"member": "SbH₃(g) → SbH₂* + H*", "r²SCAN+rVV10": -2.86, "HSE06-D3(BJ)": -3.04, "rev-vdW-DF2": -2.82, "RPBE": -2.36, "ωB97M-V": -3.21}, {"member": "Si(SiH₃)₄(g) → Si(SiH₃)₃* + SiH₃*", "note": "Its own record lists a doubt.", "r²SCAN+rVV10": -2.82, "HSE06-D3(BJ)": -3.25, "rev-vdW-DF2": -2.84, "RPBE": -1.4}, {"member": "SiCl₄(g) → SiCl₃* + Cl*", "r²SCAN+rVV10": -2.62, "HSE06-D3(BJ)": -2.91, "rev-vdW-DF2": -2.68, "RPBE": -1.75}, {"member": "SiF₄(g) → SiF₃* + F*", "r²SCAN+rVV10": -2.05, "HSE06-D3(BJ)": -2.15, "rev-vdW-DF2": -2.11, "RPBE": -1.69, "ωB97M-V": -2.39}, {"member": "SiHCl₃(g) → SiCl₃* + H*", "r²SCAN+rVV10": -2.65, "HSE06-D3(BJ)": -2.87, "rev-vdW-DF2": -2.65, "RPBE": -1.86}, {"member": "SiHCl₃(g) → SiHCl₂* + Cl*", "r²SCAN+rVV10": -2.54, "HSE06-D3(BJ)": -2.81, "rev-vdW-DF2": -2.59, "RPBE": -1.81}, {"member": "SiH₂Br₂(g) → SiH₂Br* + Br*", "note": "Its own record lists a doubt.", "r²SCAN+rVV10": -2.63, "HSE06-D3(BJ)": -2.89, "rev-vdW-DF2": -2.65, "RPBE": -1.97, "ωB97M-V": -3.0}, {"member": "SiH₂Cl₂(g) → SiHCl₂* + H*", "note": "Its own record lists a doubt.", "r²SCAN+rVV10": -2.59, "HSE06-D3(BJ)": -2.78, "rev-vdW-DF2": -2.57, "RPBE": -1.88}, {"member": "SiH₂Cl₂(g) → SiH₂Cl* + Cl*", "r²SCAN+rVV10": -2.52, "HSE06-D3(BJ)": -2.74, "rev-vdW-DF2": -2.54, "RPBE": -1.81}, {"member": "SiH₂I₂(g) → SiH₂I* + I*", "note": "Its own record lists a doubt.", "r²SCAN+rVV10": -2.83, "HSE06-D3(BJ)": -3.2, "rev-vdW-DF2": -2.84, "RPBE": -1.88}, {"member": "SiH₃CH₃(g) → SiH₂CH₃* + H*", "r²SCAN+rVV10": -2.49, "HSE06-D3(BJ)": -2.64, "rev-vdW-DF2": -2.47, "RPBE": -1.97}, {"member": "SiH₃CH₃(g) → SiH₃* + CH₃*", "r²SCAN+rVV10": -2.49, "HSE06-D3(BJ)": -2.67, "rev-vdW-DF2": -2.5, "RPBE": -1.97}, {"member": "SiH₃Cl(g) → SiH₂Cl* + H*", "note": "Its own record lists a doubt.", "r²SCAN+rVV10": -2.52, "HSE06-D3(BJ)": -2.68, "rev-vdW-DF2": -2.51, "RPBE": -2.02}, {"member": "SiH₃Cl(g) → SiH₃* + Cl*", "r²SCAN+rVV10": -2.54, "HSE06-D3(BJ)": -2.72, "rev-vdW-DF2": -2.56, "RPBE": -2.03, "ωB97M-V": -2.88}, {"member": "SiH₄(g) → SiH₃* + H*", "note": "Its own record lists a doubt.", "r²SCAN+rVV10": -2.48, "HSE06-D3(BJ)": -2.61, "rev-vdW-DF2": -2.46, "RPBE": -2.08}, {"member": "Si₂Cl₆(g) → SiCl₃* + SiCl₃*", "r²SCAN+rVV10": -2.98, "HSE06-D3(BJ)": -3.36, "rev-vdW-DF2": -2.97, "RPBE": -1.45, "ωB97M-V": -3.54}, {"member": "Si₂Cl₆(g) → Si₂Cl₅* + Cl*", "r²SCAN+rVV10": -2.74, "HSE06-D3(BJ)": -3.1, "rev-vdW-DF2": -2.78, "RPBE": -1.55}, {"member": "Si₂H₆(g) → SiH₃* + SiH₃*", "r²SCAN+rVV10": -2.74, "HSE06-D3(BJ)": -2.97, "rev-vdW-DF2": -2.75, "RPBE": -2.09}, {"member": "Si₂H₆(g) → Si₂H₅* + H*", "r²SCAN+rVV10": -2.61, "HSE06-D3(BJ)": -2.82, "rev-vdW-DF2": -2.6, "RPBE": -1.94}, {"member": "Si₃H₈(g) → SiH(SiH₃)₂* + H*", "note": "Its own record lists a doubt.", "r²SCAN+rVV10": -2.78, "HSE06-D3(BJ)": -3.04, "rev-vdW-DF2": -2.77, "RPBE": -1.94}, {"member": "Si₃H₈(g) → Si₂H₅* + SiH₃*", "r²SCAN+rVV10": -2.83, "HSE06-D3(BJ)": -3.12, "rev-vdW-DF2": -2.84, "RPBE": -1.96}, {"member": "Si₃H₈(g) → Si₃H₇* + H*", "r²SCAN+rVV10": -2.65, "HSE06-D3(BJ)": -2.91, "rev-vdW-DF2": -2.64, "RPBE": -1.76}, {"member": "Si₄H₁₀(g) → Si₂H₅* + Si₂H₅*", "note": "Its own record lists a doubt.", "r²SCAN+rVV10": -2.92, "HSE06-D3(BJ)": -3.27, "rev-vdW-DF2": -2.93, "RPBE": -1.84}, {"member": "SnCl₄(g) → SnCl₃* + Cl*", "r²SCAN+rVV10": -3.38, "HSE06-D3(BJ)": -3.67, "rev-vdW-DF2": -3.41, "RPBE": -2.42, "ωB97M-V": -3.82}, {"member": "SnH₄(g) → SnH₃* + H*", "r²SCAN+rVV10": -2.79, "HSE06-D3(BJ)": -2.95, "rev-vdW-DF2": -2.75, "RPBE": -2.32}], "agreement": {"margin": 0.03, "all methods but RPBE": {"on_each_member's_sign": {"agree": 57, "disagree": 0}, "on_each_pair's_order": {"agree": 1322, "disagree": 74, "too_close_to_tell": 200}}, "all methods": {"on_each_member's_sign": {"agree": 57, "disagree": 0}, "on_each_pair's_order": {"agree": 853, "disagree": 555, "too_close_to_tell": 188}}, "HSE06-D3(BJ) against r²SCAN+rVV10": {"on_each_member's_sign": {"agree": 57, "disagree": 0}, "on_each_pair's_order": {"agree": 1336, "disagree": 73, "too_close_to_tell": 187}, "mean_difference": -0.2, "mean_absolute_difference_as_percent_of_the_mean_size": 7.4, "mean_absolute_difference_in_changes_between_members_as_percent_of_their_mean_size": 36.3}, "rev-vdW-DF2 against r²SCAN+rVV10": {"on_each_member's_sign": {"agree": 57, "disagree": 0}, "on_each_pair's_order": {"agree": 1409, "disagree": 3, "too_close_to_tell": 184}, "mean_difference": 0.01, "mean_absolute_difference_as_percent_of_the_mean_size": 1.0, "mean_absolute_difference_in_changes_between_members_as_percent_of_their_mean_size": 11.8}, "ωB97M-V against r²SCAN+rVV10": {"on_each_member's_sign": {"agree": 26, "disagree": 0}, "on_each_pair's_order": {"agree": 298, "disagree": 2, "too_close_to_tell": 25}, "mean_difference": -0.388, "mean_absolute_difference_as_percent_of_the_mean_size": 13.6, "mean_absolute_difference_in_changes_between_members_as_percent_of_their_mean_size": 20.2}, "RPBE against r²SCAN+rVV10": {"on_each_member's_sign": {"agree": 57, "disagree": 0}, "on_each_pair's_order": {"agree": 975, "disagree": 402, "too_close_to_tell": 219}, "mean_difference": 0.738, "mean_absolute_difference_as_percent_of_the_mean_size": 26.6, "mean_absolute_difference_in_changes_between_members_as_percent_of_their_mean_size": 93.8}}}, {"quantity": "the adsorption energy, in eV", "methods_and_checks": ["Plane-wave PAW DFT on slabs in the DFT code, with no zero-point terms. A learned potential proposed the structures, r²SCAN+rVV10 converged them, and any other method is a single point on those. This sort of step missed our check against measurements. Against 3 measured activation energies of hydrides' and HCl's sticking on Si(001) and Ge(001), with zero-point terms added and the lowest of our mechanisms for each, r²SCAN+rVV10 was off by 0.33 eV on average (98% of their mean size), and too low in each. On the same structures the error was 0.26 eV (77%) in HSE06-D3(BJ), 0.21 eV (62%) in rev-vdW-DF2, 0.19 eV (57%) in RPBE. An apparent activation energy of sticking is only a rough measure of the saddle's energy from the gas. RPBE has no dispersion term, so can put a state that dispersion binds, as it does a large adsorbed molecule, far too high. The methods' agreement is therefore also counted without it."], "members": [{"member": "AsCl₃(g) → AsCl₂* + Cl*", "r²SCAN+rVV10": -1.08, "HSE06-D3(BJ)": -1.25, "rev-vdW-DF2": -1.2, "RPBE": -0.12, "ωB97M-V": -1.18}, {"member": "AsH₂C(CH₃)₃(g) → AsHC(CH₃)₃* + H*", "r²SCAN+rVV10": -1.19, "HSE06-D3(BJ)": -1.46, "rev-vdW-DF2": -1.24, "RPBE": -0.43, "ωB97M-V": -1.53}, {"member": "AsH₃(g) → AsH₂* + H*", "r²SCAN+rVV10": -0.67, "HSE06-D3(BJ)": -0.89, "rev-vdW-DF2": -0.76, "RPBE": -0.34, "ωB97M-V": -0.96}, {"member": "B(CH₃)₃(g) → B(CH₃)₂* + CH₃*", "r²SCAN+rVV10": -0.5, "HSE06-D3(BJ)": -0.57, "rev-vdW-DF2": -0.72, "RPBE": 0.16}, {"member": "Ga(CH₃)₃(g) → Ga(CH₃)₂* + CH₃*", "r²SCAN+rVV10": -0.73, "HSE06-D3(BJ)": -0.82, "rev-vdW-DF2": -0.88, "RPBE": 0.0}, {"member": "Ga(C₂H₅)₃(g) → Ga(C₂H₅)₂* + C₂H₅*", "r²SCAN+rVV10": -1.09, "HSE06-D3(BJ)": -1.19, "rev-vdW-DF2": -1.21, "RPBE": 0.03}, {"member": "GeCl₄(g) → GeCl₃* + Cl*", "note": "Its own record lists a doubt.", "r²SCAN+rVV10": -0.37, "HSE06-D3(BJ)": -0.53, "rev-vdW-DF2": -0.38, "RPBE": 0.22}, {"member": "GeH₃CH₃(g) → GeH₂CH₃* + H*", "r²SCAN+rVV10": -0.35, "HSE06-D3(BJ)": -0.48, "rev-vdW-DF2": -0.55, "RPBE": 0.0}, {"member": "GeH₃Cl(g) → GeH₃* + Cl*", "r²SCAN+rVV10": -0.43, "HSE06-D3(BJ)": -0.61, "rev-vdW-DF2": -0.62, "RPBE": 0.07, "ωB97M-V": -0.81}, {"member": "GeH₃C₄H₉(g) → GeH₂C₄H₉* + H*", "note": "Its own record lists a doubt.", "r²SCAN+rVV10": -0.53, "HSE06-D3(BJ)": -0.72, "rev-vdW-DF2": -0.71, "RPBE": 0.09}, {"member": "GeH₃SiH₃(g) → GeH₂SiH₃* + H*", "r²SCAN+rVV10": -0.42, "HSE06-D3(BJ)": -0.62, "rev-vdW-DF2": -0.63, "RPBE": 0.1}, {"member": "GeH₃SiH₃(g) → GeH₃* + SiH₃*", "note": "Its own record lists a doubt.", "r²SCAN+rVV10": -0.42, "HSE06-D3(BJ)": -0.63, "rev-vdW-DF2": -0.62, "RPBE": 0.11}, {"member": "GeH₄(g) → GeH₃* + H*", "note": "Its own record lists a doubt.", "r²SCAN+rVV10": -0.24, "HSE06-D3(BJ)": -0.36, "rev-vdW-DF2": -0.27, "RPBE": 0.13}, {"member": "Ge₂H₆(g) → GeH₃* + GeH₃*", "note": "Its own record lists a doubt.", "r²SCAN+rVV10": -0.43, "HSE06-D3(BJ)": -0.65, "rev-vdW-DF2": -0.45, "RPBE": 0.33}, {"member": "Ge₂H₆(g) → Ge₂H₅* + H*", "note": "Its own record lists a doubt.", "r²SCAN+rVV10": -0.43, "HSE06-D3(BJ)": -0.65, "rev-vdW-DF2": -0.45, "RPBE": 0.33}, {"member": "H₂O(g) → OH* + H*", "r²SCAN+rVV10": -0.7, "HSE06-D3(BJ)": -0.69, "rev-vdW-DF2": -0.8, "RPBE": -0.42, "ωB97M-V": -0.97}, {"member": "H₂S(g) → SH* + H*", "r²SCAN+rVV10": -0.2, "HSE06-D3(BJ)": -0.27, "rev-vdW-DF2": -0.24, "RPBE": 0.04}, {"member": "H₂Se(g) → SeH* + H*", "r²SCAN+rVV10": -0.66, "HSE06-D3(BJ)": -0.81, "rev-vdW-DF2": -0.83, "RPBE": -0.38, "ωB97M-V": -0.9}, {"member": "NH₃(g) → NH₂* + H*", "r²SCAN+rVV10": -1.33, "HSE06-D3(BJ)": -1.39, "rev-vdW-DF2": -1.41, "RPBE": -1.01, "ωB97M-V": -1.65}, {"member": "P(SiH₃)₃(g) → P(SiH₃)₂* + SiH₃*", "note": "Its own record lists a doubt.", "r²SCAN+rVV10": -1.41, "HSE06-D3(BJ)": -1.86, "rev-vdW-DF2": -1.58, "RPBE": -0.39, "ωB97M-V": -1.83}, {"member": "PCl₃(g) → PCl₂* + Cl*", "r²SCAN+rVV10": -1.12, "HSE06-D3(BJ)": -1.27, "rev-vdW-DF2": -1.24, "RPBE": -0.14, "ωB97M-V": -1.23}, {"member": "PH₂C(CH₃)₃(g) → PHC(CH₃)₃* + H*", "r²SCAN+rVV10": -1.53, "HSE06-D3(BJ)": -1.76, "rev-vdW-DF2": -1.58, "RPBE": -0.74, "ωB97M-V": -1.82}, {"member": "PH₂C(CH₃)₃(g) → PH₂* + C(CH₃)₃*", "r²SCAN+rVV10": -1.57, "HSE06-D3(BJ)": -1.78, "rev-vdW-DF2": -1.61, "RPBE": -0.66, "ωB97M-V": -1.87}, {"member": "PH₃(g) → PH₂* + H*", "r²SCAN+rVV10": -0.97, "HSE06-D3(BJ)": -1.13, "rev-vdW-DF2": -1.06, "RPBE": -0.62, "ωB97M-V": -1.18}, {"member": "Sb(CH₃)₃(g) → Sb(CH₃)₂* + CH₃*", "r²SCAN+rVV10": -1.42, "HSE06-D3(BJ)": -1.75, "rev-vdW-DF2": -1.45, "RPBE": -0.69, "ωB97M-V": -1.76}, {"member": "Si(SiH₃)₄(g) → Si(SiH₃)₃* + SiH₃*", "note": "Its own record lists a doubt.", "r²SCAN+rVV10": -0.6, "HSE06-D3(BJ)": -0.94, "rev-vdW-DF2": -0.68, "RPBE": 0.47}, {"member": "SiCl₄(g) → SiCl₃* + Cl*", "r²SCAN+rVV10": -0.37, "HSE06-D3(BJ)": -0.56, "rev-vdW-DF2": -0.39, "RPBE": 0.27}, {"member": "SiF₄(g) → SiF₃* + F*", "r²SCAN+rVV10": -0.26, "HSE06-D3(BJ)": -0.29, "rev-vdW-DF2": -0.22, "RPBE": 0.19, "ωB97M-V": -0.26}, {"member": "SiHCl₃(g) → SiCl₃* + H*", "r²SCAN+rVV10": -0.36, "HSE06-D3(BJ)": -0.54, "rev-vdW-DF2": -0.4, "RPBE": 0.19}, {"member": "SiHCl₃(g) → SiHCl₂* + Cl*", "r²SCAN+rVV10": -0.39, "HSE06-D3(BJ)": -0.59, "rev-vdW-DF2": -0.42, "RPBE": 0.24}, {"member": "SiH₂Br₂(g) → SiH₂Br* + Br*", "note": "Its own record lists a doubt.", "r²SCAN+rVV10": -0.42, "HSE06-D3(BJ)": -0.68, "rev-vdW-DF2": -0.64, "RPBE": 0.11, "ωB97M-V": -0.73}, {"member": "SiH₂Cl₂(g) → SiHCl₂* + H*", "note": "Its own record lists a doubt.", "r²SCAN+rVV10": -0.38, "HSE06-D3(BJ)": -0.58, "rev-vdW-DF2": -0.47, "RPBE": 0.1}, {"member": "SiH₂Cl₂(g) → SiH₂Cl* + Cl*", "r²SCAN+rVV10": -0.37, "HSE06-D3(BJ)": -0.54, "rev-vdW-DF2": -0.39, "RPBE": 0.25}, {"member": "SiH₂I₂(g) → SiH₂I* + I*", "note": "Its own record lists a doubt.", "r²SCAN+rVV10": -0.51, "HSE06-D3(BJ)": -0.83, "rev-vdW-DF2": -0.73, "RPBE": 0.14}, {"member": "SiH₃CH₃(g) → SiH₂CH₃* + H*", "r²SCAN+rVV10": -0.3, "HSE06-D3(BJ)": -0.44, "rev-vdW-DF2": -0.48, "RPBE": 0.08}, {"member": "SiH₃CH₃(g) → SiH₃* + CH₃*", "r²SCAN+rVV10": -0.3, "HSE06-D3(BJ)": -0.44, "rev-vdW-DF2": -0.48, "RPBE": 0.09}, {"member": "SiH₃Cl(g) → SiH₂Cl* + H*", "note": "Its own record lists a doubt.", "r²SCAN+rVV10": -0.33, "HSE06-D3(BJ)": -0.49, "rev-vdW-DF2": -0.41, "RPBE": 0.1}, {"member": "SiH₃Cl(g) → SiH₃* + Cl*", "r²SCAN+rVV10": -0.31, "HSE06-D3(BJ)": -0.46, "rev-vdW-DF2": -0.32, "RPBE": 0.23, "ωB97M-V": -0.39}, {"member": "SiH₄(g) → SiH₃* + H*", "note": "Its own record lists a doubt.", "r²SCAN+rVV10": -0.24, "HSE06-D3(BJ)": -0.36, "rev-vdW-DF2": -0.29, "RPBE": 0.11}, {"member": "Si₂Cl₆(g) → Si₂Cl₅* + Cl*", "r²SCAN+rVV10": -0.54, "HSE06-D3(BJ)": -0.81, "rev-vdW-DF2": -0.55, "RPBE": 0.57}, {"member": "Si₂H₆(g) → SiH₃* + SiH₃*", "r²SCAN+rVV10": -0.38, "HSE06-D3(BJ)": -0.58, "rev-vdW-DF2": -0.43, "RPBE": 0.24}, {"member": "Si₂H₆(g) → Si₂H₅* + H*", "r²SCAN+rVV10": -0.42, "HSE06-D3(BJ)": -0.65, "rev-vdW-DF2": -0.47, "RPBE": 0.32}, {"member": "Si₃H₈(g) → SiH(SiH₃)₂* + H*", "note": "Its own record lists a doubt.", "r²SCAN+rVV10": -0.57, "HSE06-D3(BJ)": -0.89, "rev-vdW-DF2": -0.77, "RPBE": 0.28}, {"member": "Si₃H₈(g) → Si₂H₅* + SiH₃*", "r²SCAN+rVV10": -0.5, "HSE06-D3(BJ)": -0.77, "rev-vdW-DF2": -0.56, "RPBE": 0.33}, {"member": "Si₃H₈(g) → Si₃H₇* + H*", "r²SCAN+rVV10": -0.56, "HSE06-D3(BJ)": -0.87, "rev-vdW-DF2": -0.77, "RPBE": 0.31}, {"member": "Si₄H₁₀(g) → Si₂H₅* + Si₂H₅*", "note": "Its own record lists a doubt.", "r²SCAN+rVV10": -0.66, "HSE06-D3(BJ)": -1.02, "rev-vdW-DF2": -0.88, "RPBE": 0.28}, {"member": "SnH₄(g) → SnH₃* + H*", "r²SCAN+rVV10": -0.44, "HSE06-D3(BJ)": -0.62, "rev-vdW-DF2": -0.58, "RPBE": 0.06}], "agreement": {"margin": 0.03, "all methods but RPBE": {"on_each_member's_sign": {"agree": 47, "disagree": 0}, "on_each_pair's_order": {"agree": 876, "disagree": 74, "too_close_to_tell": 131}}, "all methods": {"on_each_member's_sign": {"agree": 12, "disagree": 32, "too_close_to_tell": 3}, "on_each_pair's_order": {"agree": 572, "disagree": 348, "too_close_to_tell": 161}}, "HSE06-D3(BJ) against r²SCAN+rVV10": {"on_each_member's_sign": {"agree": 47, "disagree": 0}, "on_each_pair's_order": {"agree": 937, "disagree": 28, "too_close_to_tell": 116}, "mean_difference": -0.193, "mean_absolute_difference_as_percent_of_the_mean_size": 31.4, "mean_absolute_difference_in_changes_between_members_as_percent_of_their_mean_size": 25.8}, "rev-vdW-DF2 against r²SCAN+rVV10": {"on_each_member's_sign": {"agree": 47, "disagree": 0}, "on_each_pair's_order": {"agree": 919, "disagree": 29, "too_close_to_tell": 133}, "mean_difference": -0.103, "mean_absolute_difference_as_percent_of_the_mean_size": 16.9, "mean_absolute_difference_in_changes_between_members_as_percent_of_their_mean_size": 22.3}, "ωB97M-V against r²SCAN+rVV10": {"on_each_member's_sign": {"agree": 16, "disagree": 0}, "on_each_pair's_order": {"agree": 114, "disagree": 0, "too_close_to_tell": 6}, "mean_difference": -0.25, "mean_absolute_difference_as_percent_of_the_mean_size": 26.5, "mean_absolute_difference_in_changes_between_members_as_percent_of_their_mean_size": 25.2}, "RPBE against r²SCAN+rVV10": {"on_each_member's_sign": {"agree": 12, "disagree": 32, "too_close_to_tell": 3}, "on_each_pair's_order": {"agree": 614, "disagree": 295, "too_close_to_tell": 172}, "mean_difference": 0.63, "mean_absolute_difference_as_percent_of_the_mean_size": 102.2, "mean_absolute_difference_in_changes_between_members_as_percent_of_their_mean_size": 71.1}}}]}